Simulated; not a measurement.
{"formula": "SrCo2(HAsO4)(AsO4)(OH)·H2O", "space_group": "P2_1/c", "property": "altermagnetism and spin splitting", "method": {"name": "r²SCAN+U (U = 2.3 eV on Co)", "program": "dft", "known_error": "Its classing of a given order agreed with a second analysis for all 137 antiferromagnets in our tests, and r²SCAN overstated the largest splitting by 40% in the one metal that we set against photoemission (Yang et al., arXiv:2405.12575)."}, "notes": ["These values belong to the calculated collinear order, which may well not be the real one, and another order would have others.", "The remaining notes are on the crystal's structure and ground state.", "In our tests on oxides, the gap in r²SCAN with a U missed measured ones by 0.5 eV on average, and was about as often too wide as too narrow.", "r²SCAN+U can choose the wrong magnetic order, or give one to a crystal that really has none."], "caution": "Some of these results are doubtful; see the notes after them.", "structure": {"cell": {"a": 7.505, "b": 12.907, "c": 9.105, "beta": 114.16}, "sites": [["Sr", "4e", 0.4948, 0.1297, 0.2448], ["Co", "2a", 0, 0, 0], ["Co", "2c", 0, 0, 0.5], ["Co", "4e", 0.0084, 0.2492, 0.0042], ["H", "4e", 0.0619, 0.1249, 0.2919], ["H", "4e", 0.1768, 0.6285, 0.3868], ["H", "4e", 0.2604, 0.1275, 0.4626], ["H", "4e", 0.3896, 0.5855, 0.5988], ["As", "4e", 0.2826, 0.1184, 0.8212], ["As", "4e", 0.281, 0.6331, 0.8305], ["O", "4e", 0.0494, 0.6238, 0.388], ["O", "4e", 0.1152, 0.1243, 0.4157], ["O", "4e", 0.1176, 0.6232, 0.9161], ["O", "4e", 0.1786, 0.1227, 0.9539], ["O", "4e", 0.2314, 0.7416, 0.7147], ["O", "4e", 0.2456, 0.0082, 0.7148], ["O", "4e", 0.2581, 0.2268, 0.7149], ["O", "4e", 0.2682, 0.5314, 0.7064], ["O", "4e", 0.4701, 0.612, 0.5428], ["O", "4e", 0.4976, 0.1403, 0.5181]], "relaxed_in": "r²SCAN+U (U = 2.3 eV on Co)", "starting_structure": "a calculated one from the Materials Project"}, "values": {"is_altermagnet": true, "largest_spin_moment_within_a_sphere_μB": 2.63, "wave_type": "d", "mean_splitting_in_the_top_1_eV_of_filled_states_eV": 0.004, "mean_splitting_in_the_bottom_1_eV_of_empty_states_eV": 0.009, "largest_splitting_in_those_filled_states_eV": 0.031, "is_clearly_below_other_sorts_of_order": false, "best_other_order_less_best_altermagnet_meV_per_magnetic_atom": 0.0}, "ground_state": {"method": "r²SCAN+U", "program": "dft", "energy_above_hull_meV_per_atom": 0, "magnetic_order": "antiferromagnetic", "kind_of_order_is_decided_in_this_method": false}, "notes_on_the_results": {"notes": ["In the calculated order, spins are opposed in all of the Co1–Co3 pairs at 3.22 Å and in none of the Co2–Co3 pairs at 3.24 Å. An element's sites are numbered as they come in the structure. The real crystal's pattern can be another.", "It is an altermagnet, of d-wave type. No translation or inversion takes one spin's atoms to the other's, but a twofold screw rotation does. So the two spins' bands are split, with a sign that changes across two surfaces through Γ. Of the orders that were searched, the best that isn't an altermagnet lies within 0.5 meV per Co of it, which is too close to rank. That compares the best order of each sort on the structure and k-points of the search's rougher runs, and so leaves out what each gains by relaxing. The two oppose about the same shares of the near pairs of spins, so a list of orders by those shares may show them as one. An order that alternates from cell to cell is no altermagnet. For each of the 7 distinct ways to double the cell, the one that is most like this order was also run, with no atom moved from this order's own relaxed structure. The lowest of those, which alternates across the (100) planes, lies within 0.5 meV per Co of it, which is too close to rank. The energy that is given for the best other order counts the lowest of the doubled cells too.", "The splittings leave out spin–orbit coupling, and are between each band and the same band of the other spin at its k-point. A mean splitting is over a mesh of 251 k-points that is skewed to keep off the planes where symmetry allows no splitting. The largest splitting found in the top 1 eV of the filled states is 0.031 eV, between −0.62 and −0.59 eV from the valence top, at a point near k = (0.18, 0.28, −0.33). Bands are paired in order of energy, which understates a splitting where they cross. Here k is in the reciprocal axes of the conventional cell.", "The remaining notes are on the crystal's structure and ground state.", "The magnetic order is undecided, since the lowest states are too close to rank with confidence."]}, "run_times": {"this_property": ["r²SCAN+U single point with band energies (76 atoms, 48 k-points, bands at 125 k-points, spin-polarised): 5.2 min on 16 vCPUs (Intel Xeon).", "r²SCAN+U single point, 8 runs (spin-polarised): from 1.8 min (76 atoms, 32 k-points) to 7.8 min (152 atoms, 16 k-points) on 16 vCPUs (Intel Xeon), summing to 36 min.", "Together these used 11 vCPU-hours."]}}